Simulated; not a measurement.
{"formula": "NiCoTeO6", "space_group": "P4_2nm", "property": "orbital make-up of the electronic states", "method": {"name": "r²SCAN+U (U = 2.4 eV on Ni and 2.3 eV on Co), with Löwdin's projections of the states", "program": "our DFT code", "known_error": "In our tests on eleven compounds of Cr to Ni, VASP's U, which acts on other orbitals than our DFT code's, gave the d states 1 to 9 points more of the valence edge, in one made the lowest empty state another band's, and moved the d states' centre up by up to 0.4 eV and the anion's p down by up to 0.6 in the five where those were compared, while another choice of orbitals often changes a share by 10 to 60% of itself."}, "notes": ["Our DFT code projects the states on free atoms' orbitals, made orthogonal by Löwdin's method, and our own script averages over energy, so counts and shares are approximate.", "A shell's centre is the mean energy of the middle 80% of its filled states, over all its element's atoms, and its marks are the means around their 10% and 90% points. Its count includes its share of the bonds, so a formally empty shell has one too.", "What a shell has below the lowest energy that is counted, as in the 2s bands of N, O and F, is left out, so its count can be short.", "Energies are from the valence-band top, and states are counted down to −12 eV, or −17 for Te 5s. A shell may have gaps between its marks, so its centre is a mean and needn't be a level. Weight in a distant band can pull a mark far out, and the centre too.", "The U lowers the filled states of the shell that it acts on and raises the empty ones, so these figures depend on its size.", "The shares of the highest filled and the lowest empty state are means over any states that are degenerate with them. Those within 0.3 eV can differ, since a flatter band nearby can outweigh that state.", "The rest of the states lies in shells that aren't named, such as most elements' outer s, or in no orbital, as between the atoms. Most metals' empty p shells aren't projected on, so their neighbours' counts and shares take in part of that weight.", "These states are calculated without spin–orbit coupling, which would split Te 5p.", "The remaining notes are on the crystal's structure and ground state.", "In our tests on oxides, the gap in r²SCAN with a U missed measured ones by 0.5 eV on average, and was about as often too wide as too narrow.", "r²SCAN+U can choose the wrong magnetic order, or give one to a crystal that really has none."], "caution": "The crystal's structure or ground state is in some doubt; see the notes after the results.", "structure": {"cell": {"a": 4.483, "c": 8.998}, "sites": [["Ni", "2a", 0, 0, 0], ["Co", "2a", 0, 0, 0.3334], ["Te", "2a", 0, 0, 0.6674], ["O", "4c", 0.189, 0.189, 0.4979], ["O", "4c", 0.1956, 0.1956, 0.1712], ["O", "4c", 0.202, 0.202, 0.8305]], "relaxed_in": "r²SCAN+U (U = 2.4 eV on Ni and 2.3 eV on Co)", "starting_structure": "a calculated one from the Alexandria database"}, "values": {"filled_shells": {"Ni 3d": {"electrons_per_atom": 8.1, "centre_eV": -2.79, "lower_mark_eV": -5.5, "upper_mark_eV": -0.8}, "Co 3d": {"electrons_per_atom": 6.9, "centre_eV": -3.91, "lower_mark_eV": -6.3, "upper_mark_eV": -1.4}, "Te 5s": {"electrons_per_atom": 0.7, "centre_eV": -10.38, "lower_mark_eV": -10.8, "upper_mark_eV": -6.5}, "Te 5p": {"electrons_per_atom": 1.2, "centre_eV": -6.19, "lower_mark_eV": -7.5, "upper_mark_eV": -2.8}, "O 2p": {"electrons_per_atom": 5.0, "centre_eV": -3.46, "lower_mark_eV": -6.9, "upper_mark_eV": -0.9}}, "shares_within_0.3_eV_of_the_valence_band_top_percent": {"O 2p": 64, "Ni 3d": 24, "Co 3d": 7, "Te 5p": 1, "the rest": 4}, "shares_within_0.3_eV_of_the_conduction_band_bottom_percent": {"O 2p": 46, "Co 3d": 37, "Ni 3d": 6, "Te 5p": 2, "Te 5s": 1, "the rest": 8}, "shares_of_the_highest_filled_state_percent": {"O 2p": 64, "Ni 3d": 24, "Co 3d": 9, "the rest": 3}, "shares_of_the_lowest_empty_state_percent": {"O 2p": 46, "Co 3d": 35, "Ni 3d": 7, "Te 5s": 4, "Te 5p": 1, "the rest": 8}, "other_spins_edge_below_the_valence_band_top_eV": 0.27, "other_spins_edge_above_the_conduction_band_bottom_eV": 1.41, "top_and_bottom_have_opposite_spins": false}, "ground_state": {"method": "r²SCAN+U", "program": "our DFT code", "energy_above_hull_meV_per_atom": 48, "magnetic_order": "ferromagnetic"}, "notes_on_the_results": {"notes": ["The remaining notes are on the crystal's structure and ground state.", "The electrons with a U may settle in several states, and this is the lowest that a search found in this cell."]}, "run_times": {"this_property": ["Our DFT code, r²SCAN+U single point with density of states (18 atoms, 256 k-points, 1,183-point k-mesh for the density of states, spin-polarised): 91 s on 16 vCPUs (AMD EPYC)."]}}